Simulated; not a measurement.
{"formula": "GaZrMoO6", "space_group": "P4_2nm", "property": "piezoelectric response", "method": {"name": "r²SCAN+U (U = 2.7 eV on Mo), from the Berry phases and stresses of strained cells, the Born charges and the vibrations at Γ, at 0 K, with those charges from Berry phases, and with the electronic permittivity in HSE06, in its magnetic order", "program": "dft", "known_error": "In our tests of r²SCAN on three crystals like wurtzite, d₃₃ was 2 to 20% from the measured one, and a soft crystal's coefficients, or those whose electrons' and atoms' parts largely cancel, can be much further off; none of those tests was on a magnet."}, "notes": ["Perturbation theory here doesn't take r²SCAN with spin, so the electronic permittivity, on which k² and g rest in part, is HSE06's. In our tests HSE06's electronic permittivity was 5% below the measured one in MnO, and 7 to 25% below PBEsol+U's in four oxides.", "The coefficients are the independent ones of one domain, in Voigt's notation, with x along a and y in the plane of a and b. e is for a held strain, and d for a free crystal. Both change sign in the inverted crystal.", "The remaining notes are on the crystal's structure and ground state.", "The gap in r²SCAN+U may be too narrow, but a U on Mo or W can also open a gap in a crystal that is really a metal.", "r²SCAN+U can choose the wrong magnetic order, or give one to a crystal that really has none.", "A U can give moments to a compound with one d electron that really has none, as it does the metal SrVO₃, and VO₂, whose ions really pair."], "values": {"largest_longitudinal_e_C_per_m2": 2.07, "largest_longitudinal_d_pC_per_N": 11.0, "largest_shear_d_pC_per_N": 29.1, "size_of_hydrostatic_d_pC_per_N": 1.1, "largest_longitudinal_g_mV_m_per_N": 11.6, "largest_thickness_coupling_k2_percent": 1.3, "largest_shear_thickness_coupling_k2_percent": 5.7, "largest_clamped_film_e31f_C_per_m2": 3.63, "largest_harvesting_figure_GPa": 12.9, "e_C_per_m2": {"e15": -2.9, "e31": 0.01, "e33": 0.96}, "d_pC_per_N": {"d15": -29.1, "d31": -1.1, "d33": 3.3}, "elastic_constants_GPa": {"C11": 295, "C12": 193, "C13": 165, "C33": 402, "C44": 99.8, "C66": 191}}, "structure": {"cell": {"a": 4.663, "c": 9.373}, "sites": [["Ga", "2a", 0, 0, 0], ["Zr", "2a", 0, 0, 0.3385], ["Mo", "2a", 0, 0, 0.6686], ["O", "4c", 0.1868, 0.1868, 0.833], ["O", "4c", 0.2026, 0.2026, 0.5049], ["O", "4c", 0.2088, 0.2088, 0.1598]], "relaxed_in": "r²SCAN+U (U = 2.7 eV on Mo)", "starting_structure": "a calculated one from the Alexandria database"}, "ground_state": {"method": "r²SCAN+U", "program": "dft", "energy_above_hull_meV_per_atom": 61, "magnetic_order": "antiferromagnetic"}, "notes_on_the_results": {"notes": ["The longitudinal e is largest in size along any direction 58° from c, at −2.07 C/m². Of that, 0.00 comes from the electrons with the atoms held, and −2.07 from the atoms' shifts, to which the vibration at 49 cm⁻¹ (59% Zr, 23% Mo and 16% O, by kinetic energy) gives −1.61.", "A plate's most nearly longitudinal thickness vibration has a coupling k² of up to 1.3%, with the plate's normal along (x, y, z) = (0.85, 0.00, 0.53). Along it, the static permittivity with the cell held is 121, and the stiffness against stretching is 332 GPa. A shear thickness vibration's k² is up to 5.7%, with the normal along any direction normal to c. Its motion is along (x, y, z) = (0.00, 0.00, 1.00) if the normal lies along x, with an e of 2.90 C/m² in size and a stiffness at zero field of 99.8 GPa. The static permittivity along that normal is 157.", "In a film that its substrate holds in the plane, the transverse coefficient e₃₁,f, which is the charge on its faces for a stretch in the plane, is up to 3.63 C/m² in size, with the film's normal along any direction 57° from c. With that normal, e₃₁,f is +3.63 C/m² for a stretch along (x, y, z) = (−0.54, 0.00, 0.84) if the normal lies between x and z, against +0.97 for one across that. Of the +3.63, −0.04 comes from the electrons with the atoms held, and +3.67 from the atoms' shifts, to which the vibration at 49 cm⁻¹ (59% Zr, 23% Mo and 16% O, by kinetic energy) gives +2.43. The harvesting figure e₃₁,f²/ε is up to 12.9 GPa, with the normal along (x, y, z) = (0.54, 0.54, 0.64), where e₃₁,f is 3.50 C/m² in size and the film's relative permittivity is 107.", "In size, the largest longitudinal d is 11.0 pC/N, along any direction 57° from c. The largest voltage coefficient g of a plate with electrodes on its faces, which is d over the free crystal's permittivity, both along its normal, is 11.6 mV m/N, along c. The largest shear coefficient of any cut is 29.1 pC/N in size, with the field along any direction normal to c, and the shear in a plane that contains the field. The hydrostatic coefficient, which is the polarisation that an equal pressure on all sides gives, is 1.1 pC/N in size. For a field along the polar axis, in whichever sense gives the larger result, the least of the three principal strain coefficients is −1.1 pC/N.", "For comparison, the crystal was relaxed again and calculated wholly in PBEsol, with a U of 4.38 eV on Mo. Its volume there is 0.4% smaller. Its gap on the k-mesh is then 2.03 eV. That gives a largest longitudinal e of 1.29 C/m² and d of 7.3 pC/N. That relaxation, and any run in PBEsol with phonons or Berry phases, count in this record's times, but not in its values."]}, "run_times": {"this_property": ["r²SCAN+U finite-difference Γ-point phonons with their ground state (18 atoms, 64 k-points, spin-polarised): 7.1 min on 16 vCPUs (Intel Xeon).", "r²SCAN+U single point with Berry-phase polarisation, 24 runs (18 atoms, spin-polarised): from 14 s to 45 s (both of those: 147 k-points) on 16 vCPUs (Intel Xeon), summing to 12 min.", "r²SCAN+U single point with Berry-phase polarisation, 3 runs (18 atoms, 108 k-points, spin-polarised): 90 to 99 s each on 4 vCPUs (Intel Xeon), summing to 4.7 min.", "HSE06 single point (18 atoms, 32 k-points, spin-polarised): 2.3 min on 16 vCPUs (Intel Xeon).", "HSE06 DFPT permittivity and Born charges with their ground state (18 atoms, 32 k-points, further k-points of its own for the field's response, spin-polarised): 7.5 min on 32 vCPUs (Intel Xeon).", "PBEsol+U single point, 5 runs (18 atoms, spin-polarised): from 7 s (32 k-points, light settings) to 35 s (192 k-points) on 4 vCPUs, summing to 70 s.", "PBEsol+U search for the lowest filling of the orbitals, 2 runs (18 atoms, 16 k-points, spin-polarised, light settings): 5 to 31 s each on 4 vCPUs (AMD EPYC).", "PBEsol+U relaxation (18 atoms, 75 k-points, spin-polarised, 6 steps): 10 s on 16 vCPUs (AMD EPYC).", "PBEsol+U single point with band energies, 3 runs (18 atoms, 192 k-points, spin-polarised): from 18 s (bands at 20 k-points) to 30 s (bands at 87 k-points) on 16 vCPUs, summing to 73 s.", "PBEsol+U DFPT Γ-point phonons, permittivity and Born charges with their ground state (18 atoms, 64 k-points, further k-points of its own for the field's response, spin-polarised): 1.9 min on 16 vCPUs (Intel Xeon).", "PBEsol+U DFPT Γ-point phonons with their ground state (18 atoms, 294 k-points, spin-polarised): 4.5 min on 16 vCPUs (Intel Xeon).", "PBEsol+U single point with Berry-phase polarisation, 3 runs (18 atoms, 108 k-points, spin-polarised): 62 to 69 s each on 4 vCPUs (Intel Xeon), summing to 3.3 min.", "PBEsol+U single point with Berry-phase polarisation, 2 runs (18 atoms, 108 k-points, spin-polarised): 19 to 21 s each on 16 vCPUs (Intel Xeon).", "Together these used 12 vCPU-hours."]}}